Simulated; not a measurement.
{"formula": "C10H16N4O5", "space_group": "C2/c", "property": "spin–orbit splittings at the band edges", "method": {"name": "r²SCAN with spin–orbit coupling", "program": "dft", "known_error": "In our tests on 11 semiconductors with no atom heavier than tellurium, r²SCAN's split-off energies were typically 5% under the measured ones (in Carrier and Wei, arXiv:cond-mat/0403409), while its gaps are usually too narrow, and its spin splittings have had only one test against measurement (Sakano et al., arXiv:1205.3005)."}, "notes": ["The bands, and so the gap, were made self-consistent with spin–orbit coupling, with no atom moved.", "The crystal has an inversion, which with time reversal keeps every level twofold, so no band's spins are split.", "Coordinates of k are in the reciprocal axes of the conventional cell.", "The remaining notes are on the crystal's structure and ground state.", "In a crystal of molecules, the gap in r²SCAN+rVV10 was typically 35 to 45% narrower than by G₀W₀ in our tests."], "values": {"r²SCAN_gap_without_the_coupling_eV": 3.95, "r²SCAN_gap_with_the_coupling_eV": 3.95, "valence_top_at": "zone-boundary point k = (0.5, 0.5, 0)", "conduction_bottom_at": "Γ", "valence_spin_splitting_meV": 0, "valence_spin_splitting_coefficient_α_eV_Å": 0, "conduction_spin_splitting_meV": 0, "conduction_spin_splitting_coefficient_α_eV_Å": 0}, "structure": {"cell": {"a": 8.981, "b": 13.484, "c": 10.41, "beta": 100.66}, "sites": [["C", "8f", 0.0973, 0.0823, 0.1186], ["C", "8f", 0.1329, 0.1773, 0.9098], ["C", "8f", 0.1621, 0.1034, 1.0006], ["C", "8f", 0.1889, 0.4172, 0.145], ["C", "8f", 0.2099, 0.2986, 0.5168], ["H", "8f", -0.0071, 0.1243, 0.1155], ["H", "8f", 0.0537, 0.238, 0.9017], ["H", "8f", 0.0601, 0.3815, 0.7036], ["H", "8f", 0.0717, 0.0034, 0.1254], ["H", "8f", 0.1077, 0.4486, 0.1978], ["H", "8f", 0.1762, 0.1033, 0.2073], ["H", "8f", 0.1863, 0.4792, 0.4915], ["H", "8f", 0.2282, 0.2059, 0.7386], ["O", "4e", 0, 0.5756, 0.25], ["O", "8f", 0.1831, 0.3046, 0.6314], ["O", "8f", 0.1794, 0.3625, 0.4291], ["N", "8f", 0.2269, 0.1628, 0.8212], ["N", "8f", 0.2258, 0.4541, 0.0363]], "relaxed_in": "r²SCAN+rVV10", "starting_structure": "a measured one from the Crystallography Open Database"}, "ground_state": {"method": "r²SCAN+rVV10", "program": "dft", "energy_above_hull_meV_per_atom": 143, "magnetic_order": "none"}, "notes_on_the_results": {"notes": ["Without the coupling, neither edge is a threefold level that lies clear of the other bands, so no split-off energy is given."]}, "run_times": {"this_property": ["r²SCAN single point, 2 runs (70 atoms): 5 s (18 k-points) and 34 s (63 k-points) on 16 vCPUs.", "r²SCAN single point with band energies, 2 runs (70 atoms, 18 k-points): 13 s (bands at 52 k-points) and 37 s (bands at 33 k-points) on 16 vCPUs.", "r²SCAN+SOC single point with band energies (70 atoms, 18 k-points, with a search for the band edges over many further k-points): 36 s on 16 vCPUs (Intel Xeon).", "Together these used 33 vCPU-minutes."]}}